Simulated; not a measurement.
{"formula": "Cs2KUS4", "space_group": "P2/m", "property": "magnetic ground state among collinear orders", "method": {"name": "r²SCAN+rVV10", "program": "dft", "known_error": "On compounds of Ce, Yb and the actinides in our tests, it told rightly whether a magnet has a net moment or is an antiferromagnet in 29 of 41, and gave moments to 30 of 43 that have no magnetic order. Its competing phases and elements may have used any of our builds. Put on one zero, their energies agreed within 0.13 meV per atom in nine of ten, but about one magnetic run in fifty ended in another state."}, "notes": ["The moments are spins alone, and a site's is that within a sphere whose radius is about 0.4 of its atom's shortest bond.", "A label such as S1 counts that element's sites, in the structure's order.", "The values with spin–orbit coupling rest on a further run, with no atom moved and the spins started along c. All the others leave it out. A small change in an actinide's spin doesn't show that the coupling matters little.", "A partly filled 5f shell has several states in r²SCAN, and a calculation can end in one that is up to 0.1 eV per atom above the lowest, with another gap and another ranking of the magnetic orders.", "The moments on uranium are the spins alone, without the orbital moment, which opposes the spin and is usually as large or larger. The real moments on uranium, and their order, may be quite different, or they may vanish.", "r²SCAN puts the filled 5f levels of uranium too high and the empty ones too low, so the real gap may be much wider than r²SCAN's.", "With spin–orbit coupling a gap in r²SCAN+rVV10 is usually too narrow, so it needn't be nearer the real one than the gap without."], "caution": "Some of these results are doubtful; see the notes after them.", "structure": {"cell": {"a": 7.62, "b": 4.201, "c": 8.275, "beta": 107.24}, "sites": [["Cs", "1a", 0, 0, 0], ["Cs", "1e", 0.5, 0.5, 0], ["K", "1f", 0, 0.5, 0.5], ["U", "1g", 0.5, 0, 0.5], ["S", "2m", 0.2896, 0, 0.6852], ["S", "2n", 0.307, 0.5, 0.3189]], "relaxed_in": "r²SCAN+rVV10", "starting_structure": "a calculated one from the Alexandria database"}, "values": {"magnetic_order": "antiferromagnetic", "kind_of_order_is_decided_in_this_method": true, "net_moment_μB_per_formula_unit": 0.0, "site_moments_μB": {"U": [1.18, -1.18], "S1": [0.07, -0.07]}, "with_spin_orbit": {"sizes_of_spin_moments_μB": {"U": 1.07}}, "without_it_on_the_same_k_points": {"sizes_of_spin_moments_μB": {"U": 1.18}}, "list_of_orders": [{"order": "the ground state's order (spins opposed in all of the U–U pairs at 4.20 Å, none at 7.62 Å and all at 8.27 Å)", "energy_meV_per_magnetic_atom": -3.3}, {"order": "spins opposed in all of the U–U pairs at 4.20 Å, none at 7.62 Å and none at 8.27 Å", "energy_meV_per_magnetic_atom": -3.3}, {"order": "spins opposed in all of the U–U pairs at 4.20 Å, all at 7.62 Å and none at 8.27 Å", "energy_meV_per_magnetic_atom": -3.2}, {"order": "spins opposed in all of the U–U pairs at 4.20 Å, all at 7.62 Å and all at 8.27 Å", "energy_meV_per_magnetic_atom": -2.9}, {"order": "parallel spins", "energy_meV_per_magnetic_atom": 0}]}, "ground_state": {"method": "r²SCAN+rVV10", "program": "dft", "energy_above_hull_meV_per_atom": 21}, "notes_on_the_results": {"notes": ["By their coarse meshes of k-points, the list's energies can be several meV off.", "Spins are opposed in all of the U–U pairs at 4.20 Å. The spins form alternating (011) layers, 3.7 Å apart.", "This is the lowest state found from nine collinear starts. The list's distances and energies, per U, are from rougher runs with fewer k-points, on the structure relaxed from parallel spins. With the full k-points, and relaxed only where that promised a gain, this state lies 3.3 meV per U below parallel spins. Relaxing this order promised next to no gain, so its structure is the one to which the parallel start relaxed. The list leaves out further states, from −0.2 up."]}}